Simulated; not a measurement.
{"formula": "K2TlScF6", "space_group": "R-3", "property": "Bader charges", "method": {"name": "r²SCAN, with Bader's analysis of the density", "program": "our DFT code", "known_error": "In our tests on over 100 crystals, our DFT code's and VASP's mean charges of an element differed by 0.01 e in the median, and by about 0.3 e at most, in perchlorates, where our DFT code's match a calculation with all the electrons."}, "notes": ["A Bader charge is not an oxidation state: in a salt it's usually smaller, and in an alloy it also counts how the atoms share the space.", "Our own script averages the atoms' charges, and gives any maximum of the density on a bond between two like atoms of a non-metal or metalloid to those atoms.", "The values leave out spin–orbit coupling.", "The remaining notes are on the crystal's structure and ground state.", "The gap of a halide in r²SCAN is typically 25 to 35% too narrow, by our tests.", "With spin–orbit coupling a gap in r²SCAN is usually too narrow, so it needn't be nearer the real one than the gap without."], "values": {"mean_charges_e": {"K": 0.9, "Tl": 0.88, "Sc": 2.23, "F": -0.82}, "mean_basin_volumes_Å3": {"K": 20.8, "Tl": 30.6, "Sc": 8.1, "F": 17.3}}, "structure": {"cell": {"a": 6.513, "c": 15.04}, "sites": [["K", "6c", 0, 0, 0.2678], ["Tl", "3a", 0, 0, 0], ["Sc", "3b", 0, 0, 0.5], ["F", "18f", 0.0254, 0.263, 0.579]], "relaxed_in": "r²SCAN", "starting_structure": "a calculated one from the Alexandria database"}, "ground_state": {"method": "r²SCAN", "program": "our DFT code", "energy_above_hull_meV_per_atom": 23, "magnetic_order": "none"}, "run_times": {"this_property": ["Our DFT code, r²SCAN single point with Bader charges (10 atoms, 6×6×6 k-mesh): 16 s on 4 vCPUs (Intel Xeon)."]}}